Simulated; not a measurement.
{"formula": "Ti8WSn2", "space_group": "Immm", "property": "electric field gradients and quadrupole couplings", "method": {"name": "r²SCAN", "program": "dft", "known_error": "In our tests on 74 crystals, none a known magnet or with a U, 83 quadrupole couplings lay typically 10% from the measured ones, but small ones can be far off, and in four salts with nearly degenerate d orbitals Fe's Mössbauer splittings were mostly 1.6 to 3 times too large."}, "notes": ["The gradients are for atoms at rest. Vzz is the tensor's principal value of largest size. A coupling is the size of eQVzz/h, for the isotope's tabulated quadrupole moment Q (Stone, IAEA, INDC(NDS)-0833, 2021). A site's number counts its element's sites in the structure's order.", "Spin–orbit coupling is left out, which can move the gradients at and beside W and Sn. In our tests it moved some heavy elements' by next to nothing, and Bi's in Bi₂Se₃ by over half.", "We haven't compared a gradient at W with measurement, so the known error doesn't cover it.", "The gradients are those of the magnetic state, whose order, uneven filling of the orbitals or slight distortion can give a site a gradient or an asymmetry that the structure's symmetry forbids. Where it makes a site's atoms differ, the largest is given. An NQR line leaves out the hyperfine field of that order, which would split it.", "The remaining notes are on the crystal's structure and ground state.", "r²SCAN can give a metal moments that are too large, or that the real one lacks, and can choose the wrong order."], "caution": "Some of these results are doubtful; see the notes after them.", "values": {"sites": {"Ti1": {"Vzz_1e21_V_per_m2": 2.55, "asymmetry": 0.52, "Vzz_axis": "along b (towards a neighbouring Ti)", "isotope": "49Ti", "quadrupole_coupling_size_MHz": 15.2, "highest_NQR_line_MHz": 3.16}, "Ti2": {"Vzz_1e21_V_per_m2": 2.4, "asymmetry": 0.27, "Vzz_axis": "along b", "isotope": "49Ti", "quadrupole_coupling_size_MHz": 14.3, "highest_NQR_line_MHz": 3.05}, "Ti3": {"Vzz_1e21_V_per_m2": 5.11, "asymmetry": 0.32, "Vzz_axis": "at 79° to its shortest bond (to W)", "isotope": "49Ti", "quadrupole_coupling_size_MHz": 30.5, "highest_NQR_line_MHz": 6.47}, "W": {"Vzz_1e21_V_per_m2": -37.6, "asymmetry": 0.16}, "Sn": {"Vzz_1e21_V_per_m2": 4.6, "asymmetry": 0.9}}}, "structure": {"cell": {"a": 4.716, "b": 6.309, "c": 13.418}, "sites": [["Ti", "4g", 0, 0.2565, 0], ["Ti", "4i", 0, 0, 0.1671], ["Ti", "8l", 0, 0.2328, 0.3645], ["W", "2b", 0, 0.5, 0.5], ["Sn", "4j", 0.5, 0, 0.3125]], "relaxed_in": "r²SCAN", "starting_structure": "a calculated one from the Alexandria database"}, "ground_state": {"method": "r²SCAN", "program": "dft", "energy_above_hull_meV_per_atom": 86, "magnetic_order": "antiferromagnetic"}, "notes_on_the_results": {"notes": ["At W and Sn, a coarser mesh of k-points may change the gradient by up to a quarter, or by 0.04 × 10²¹ V/m² where it is small.", "Where the asymmetry is near 1, Vzz's sign and axis say little."]}, "run_times": {"this_property": ["r²SCAN single point with electric field gradients, 2 runs (22 atoms, spin-polarised): 89 s (240 k-points) and 2.4 min (480 k-points) on 16 vCPUs (Intel Xeon)."]}}